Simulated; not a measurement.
{"formula": "Cu13MoSi3S16", "space_group": "P-43n", "property": "band gap", "method": {"name": "HSE06, without phonons or spin–orbit coupling", "program": "dft", "known_error": "In our tests HSE06 closed several narrow gaps, of up to 0.3 eV, and an optical one of 0.75 eV. A zero can also be false where the real crystal has a lower symmetry."}, "notes": ["The calculation keeps the crystal's symmetry, so it could miss a gap that needs orbitals or charges to order, or atoms to pair."], "values": {"band_gap_eV": 0.0}, "structure": {"cell": {"a": 10.464}, "sites": [["Cu", "6c", 0.25, 0.5, 0], ["Cu", "8e", 0.2474, 0.2474, 0.2474], ["Cu", "12f", 0.2596, 0, 0], ["Mo", "2a", 0, 0, 0], ["Si", "6d", 0.25, 0, 0.5], ["S", "8e", 0.3752, 0.3752, 0.3752], ["S", "24i", 0.117, 0.3778, 0.6333]], "relaxed_in": "r²SCAN", "starting_structure": "a guess, made by putting other elements into another crystal's structure, and relaxing or resizing it with learned potentials"}, "ground_state": {"method": "r²SCAN", "program": "dft", "energy_above_hull_meV_per_atom": 0, "band_gap_eV": 0.0, "magnetic_order": "none"}, "notes_on_the_results": {"notes": ["The remaining notes are on the crystal's structure and ground state.", "The ground state's Fermi level lies less than 0.1 eV below a gap of about 0.9 eV, with 2 holes between them for every 66 atoms."]}, "run_times": {"this_property": ["HSE06 single point with band energies (66 atoms, 4 k-points, bands at 5 k-points): 3.3 min on 32 vCPUs (Intel Xeon).", "HSE06 single point (66 atoms, 4 k-points): 34 s on 32 vCPUs (Intel Xeon).", "Together these used 2.0 vCPU-hours."]}}